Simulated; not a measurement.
{"formula": "Y2AcS4", "space_group": "Cmcm", "property": "optical response and colour of a metal", "method": {"name": "r²SCAN", "program": "dft", "known_error": "In our tests on 21 metals, its reflectance near 633 nm missed the measured one by 4 percentage points in the median, but by 19 to 28 in copper, TiN and AuAl₂, and in an earlier test by 38 in VN."}, "notes": ["The spectrum is that of independent particles, without local fields or spin–orbit coupling. The free electrons' damping isn't calculated, but taken as 0.1 eV. The transitions between bands are smeared by 0.1 eV, and their lifetimes, which would smooth peaks and dips, are left out.", "A reflectance is a flat surface's at normal incidence, and the colour is that of its mirror reflection in daylight. They and ε are means over polarisations. The film is free-standing and has that mean ε, and the sunlight is AM1.5G. The sphere is far smaller than the wavelength, and a value for a range is a mean over photon energy. The dip is the lowest clear local minimum from 390 to 750 nm, and its place is only rough.", "The lowest plasmon is taken as the first energy at which ε₁ rises through zero with an ε₂ under 2, or under 5 if that zero is sharp. The strongest peak of energy loss can lie far higher."], "values": {"unscreened_plasma_energy_of_free_electrons_eV": 2.53, "least_unscreened_plasma_energy_over_polarisations_eV": 1.55, "polarisation_of_plasmon_and_onset": "along a", "lowest_plasmon_eV": 1.61, "interband_onset_eV": null, "width_of_clear_window_above_plasmon_eV": 2.22, "reflectance_percent": {"450 nm": 15, "550 nm": 11, "633 nm": 8, "650 nm": 8}, "permittivity_at_633_nm": {"ε1": 2.8, "ε2": 1.1}, "dip_in_reflectance": {"wavelength_nm": 660, "reflectance_percent": 8}, "interband_ε2": {"0.5 eV": 7.5, "0.75 eV": 13, "1 eV": 7.4, "1.25 eV": 3.8, "1.5 eV": 2.7, "2 eV": 0.93, "3 eV": 0.37, "5 eV": 6.4}, "colour_CIELAB": {"L*": 39, "a*": -1, "b*": -11, "C*": 11}, "sunlight_absorbed_by_an_opaque_piece_percent": 72, "daylight_through_a_10_nm_film_percent": 89, "width_of_hyperbolic_range_eV": 0.41, "absorption_of_a_small_sphere_in_water_um2_per_um3": {"400 to 700 nm": 3.6, "700 to 1350 nm": 18}, "mean_interband_ε2_from_800_to_2500_nm": 7.2}, "structure": {"cell": {"a": 3.996, "b": 13.015, "c": 13.358}, "sites": [["Y", "8f", 0, 0.3705, 0.0639], ["Ac", "4c", 0, 0.1194, 0.25], ["S", "4a", 0, 0, 0], ["S", "4c", 0, 0.4507, 0.25], ["S", "8f", 0, 0.2697, 0.6164]], "relaxed_in": "r²SCAN", "starting_structure": "a calculated one from the Alexandria database"}, "ground_state": {"method": "r²SCAN", "program": "dft", "energy_above_hull_meV_per_atom": 2, "magnetic_order": "none"}, "notes_on_the_results": {"notes": ["The free electrons' plasma energy is 2.53 eV (3.7 along a, 1.5 along b and 1.7 along c). The plasmon is given for light polarised along a, where the crystal conducts best. With the transitions between bands, the lowest plasmon lies at 1.61 eV, where that polarisation's ε₁ rises through zero and ε₂, with the free electrons' part, is 1.0. By axis, the lowest plasmons are: 1.61 eV along a, 1.73 eV (a zero at 0.32 eV is too damped) along b and none under 8 eV (a zero at 0.88 eV is too damped) along c.", "Up to 8 eV, the mean ε₂ of the transitions between bands has local peaks of 14 at 0.7 eV, 9.7 at 4.6 eV and 8.2 at 6.4 eV. For light polarised along a, the ε₂ of the transitions between bands is already over 1 at 0.3 eV, the lowest energy that is looked at, so no onset is given. But it falls under 1 higher up. Counting only energies below 5 eV, it stays there longest from 1.42 eV, and that stretch ends at 3.82 eV. It stays under 1 from the plasmon up to 3.82 eV, which is a clear window of 2.22 eV.", "At 633 nm, depending on the polarisation, it reflects 5% along a, 7% along b and 13% along c, a contrast of 8 points.", "Between 0.5 and 5 eV, a small sphere of it in water absorbs with its most prominent peak at 1.32 eV, where its cross-section for each volume is 31 μm² per μm³ and ε is −3.0 + 1.9i for the polarisation that absorbs most. The sphere's plasmon needs ε₁ near −3.5 and a small ε₂.", "From 1.06 eV to 1.47 eV the crystal is hyperbolic: ε₁ is negative for one polarisation and positive for another, and in both larger in size than ε₂. The loss matters least at 1.26 eV, where ε is −3.8 + 2.1i along a, −3.2 + 8.1i along b and 3.5 + 1.9i along c. Its lower end is set by the positive ε₁, and just beyond it ε is 2.1 + 2.1i along c. Its upper end is set by the negative ε₁, and just beyond it ε is −1.3 + 1.3i along a. The next widest such range is from 0.37 to 0.64 eV."]}, "run_times": {"this_property": ["r²SCAN single point with independent-particle optics (14 atoms, 192 k-points, 141 empty bands, k·p interpolation between the k-points): 50 min on 16 vCPUs (Intel Xeon)."]}}